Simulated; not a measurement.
{"formula": "Ce3Pt3Bi4", "space_group": "I-43d", "property": "lattice thermal conductivity", "of": {"temperature_K": 600}, "method": {"name": "the phonons' Boltzmann equation with three-phonon, four-phonon and isotope scattering but none by electrons or spins, and wave-like tunnelling between branches, on forces from r²SCAN+rVV10", "program": "The DFT code, phono3py 4.13 and FourPhonon 1.3, with our own scripts for the force constants", "known_error": "In our tests near 300 K, some in PBEsol, crystals that were too anharmonic for this method or had imaginary modes came out at 0.3 to 4 times the measured value."}, "notes": ["The crystal is taken as perfectly ordered, and any mixing of its elements on one kind of site, as in a solid solution, would usually lower the conductivity, and greatly if their masses differ widely.", "The supercells' electrons are smeared by 0.2 eV, which weakens any anomaly that comes from the Fermi surface.", "Wavevectors q are in the reciprocal axes of the conventional cell.", "The vibrations are calculated without spin–orbit coupling, which can shift them with such heavy atoms.", "The remaining notes are on the crystal's structure and ground state.", "r²SCAN leaves the 4f electron of trivalent Ce at the Fermi level, which can make an insulator a metal. A partly filled 4f shell has several states in r²SCAN, and a calculation can end in one that is up to 0.1 eV per atom above the lowest."], "caution": "Some of these results are doubtful; see the notes after them.", "values": {"conductivity_W_per_m_K": null}, "structure": {"cell": {"a": 10.028}, "sites": [["Ce", "12a", 0.375, 0, 0.25], ["Pt", "12b", 0.875, 0, 0.25], ["Bi", "16c", 0.0865, 0.0865, 0.0865]], "relaxed_in": "r²SCAN+rVV10", "starting_structure": "a calculated one from the Materials Project"}, "ground_state": {"method": "r²SCAN+rVV10", "program": "dft", "energy_above_hull_meV_per_atom": 9, "magnetic_order": "antiferromagnetic", "kind_of_order_is_decided_in_this_method": false}, "notes_on_the_results": {"notes": ["The conductivity isn't settled, since in displacements as large as thermal motion's at 600 K the cubic forces are 32.8% of the harmonic ones, and we trust force constants of the lattice at rest only up to 30%. Its phonons' widths are on average 4.2% of their frequencies. The fitted force constants give no imaginary phonon.", "The solution itself came to 0.80 W/(m K), as a mean over directions. That and the figures below may be far off, and count as no values. In our tests, crystals that were too anharmonic mostly came out at 0.4 to 0.9 times their measured conductivities, but CuI at 4 times. The force constants were fitted to the forces in 50 randomly displaced supercells, without the long-range forces of Born charges, which need a gap.", "The forces are those of the antiferromagnetic state that was calculated, at 0 K. Its spins then have less symmetry than the crystal, so the fit averages the force constants over their domains, and misses the harmonic forces by 2.5%. Heat that the spins carry is left out, and so is their scattering of phonons. That scattering would lower the lattice's part, above all where the spins are disordered. In r²SCAN+rVV10 the crystal has no gap, or one of under 0.1 eV. Heat that electrons carry, which is most of a good metal's, is left out, and so is their scattering of phonons. In our test, InAs, InSb and black phosphorus, whose calculated gaps are under 0.1 eV, came within 13% of their measured conductivities. Cu, TiC and θ-TaN came within 15% of the lattice's part in published calculations that have that scattering, but W was 4 times as high. Al was about 2 to 3.5 times as high as published even without it. TiN, HfN, TaC and NbC, which were checked for their high values, were 4 to 9 times as high as published lattice parts.", "The heat capacity is 1.64 MJ/(m³ K). In displacements as large as classical thermal motion's, the cubic forces are 33% of the harmonic ones. The strongest bonds set that figure, which says little of a loosely held atom. Over all the modes, most of which carry little heat, the phonons' widths are on average 4.2% of their frequencies. Four-phonon collisions make 9% of the scattering of those that carry the heat.", "Half of the heat is carried by phonons below 26 cm⁻¹, and nine tenths below 49, in a spectrum that reaches 143. Half is carried by free paths of over 21 nm, in modes that hold 0.50% of the heat capacity. Half is carried by phonons that are faster than 1.6 km/s, and half by those that live longer than 9.3 ps. These medians follow whichever modes still carry the heat, so more scattering can raise them.", "By frequency, 27% of the heat is carried below 20 cm⁻¹, and from there, in steps of 10 cm⁻¹, the shares are 34, 20, 10, 2, 0, 1, 1 and 1%, with 4% above 100. By branch, counted from the lowest at each wavevector, the first 6 carry 26, 26, 34, 2, 1 and 0%, and the other 54 together 11%.", "These are the 8 modes with the largest shares of the heat on this mesh of 343 wavevectors, each with its number of equivalent wavevectors, its frequency, speed and lifetime, and their joint share: branch 3 at q = (1/7, 1/7, 0), ×12, 21 cm⁻¹, 3.1 km/s, 20 ps, 15.4%; branch 3 at q = (2/7, 1/7, 1/7), ×24, 36 cm⁻¹, 2.7 km/s, 9.3 ps, 8.4%; branch 2 at q = (1/7, 1/7, 0), ×12, 11 cm⁻¹, 1.7 km/s, 35 ps, 7.9%; branch 1 at q = (1/7, 1/7, 0), ×12, 11 cm⁻¹, 1.6 km/s, 32 ps, 6.9%; branch 1 at q = (2/7, 1/7, 1/7), ×24, 19 cm⁻¹, 1.6 km/s, 14 ps, 4.2%; branch 2 at q = (2/7, 1/7, 1/7), ×24, 19 cm⁻¹, 1.6 km/s, 13 ps, 4.2%; branch 3 at q = (2/7, 0, 0), ×6, 30 cm⁻¹, 2.9 km/s, 14 ps, 4.0%; branch 1 at q = (3/7, 2/7, 1/7), ×48, 28 cm⁻¹, 1.4 km/s, 7.5 ps, 3.2%. The modes nearest Γ also stand for the longer waves that the mesh misses, so their shares, and those of the lowest frequencies, depend on the mesh.", "It would be 9% higher without four-phonon scattering, the same with one isotope of each element, and the same by relaxation times, which treat every collision as resisting the flow. Tunnelling between modes gives 22% of it, or 0.18 W/(m K), which is left out of the shares of the heat above. Our own correction for the longest sound waves, which phono3py's mesh samples poorly, gives 14% of the conductivity. In grains of 100 nm, whose walls scatter every phonon, it is 0.66 W/(m K), or 82% as much. That includes 0.18 W/(m K) of tunnelling, which was calculated again with the walls' scattering added to the modes' widths. Of the heat in those grains, tunnelling aside, half is carried below 29 cm⁻¹ and nine tenths below 70, and the lowest three branches carry 83%. Tunnelling isn't calculated again for the mean values without four-phonon scattering and with one isotope of each element, but is held at 0.18 W/(m K).", "By the fitted force constants, the lowest optical mode at Γ is 46 cm⁻¹, with 57% of its kinetic energy on Pt, 31% on Bi and 11% on Ce; and the lowest mode of the waves that double the cell, at N, is 35 cm⁻¹, moving the atoms mostly across the wavevector, with 42% of its kinetic energy on Bi, 41% on Pt and 17% on Ce. Under 40 cm⁻¹ the fit can be off by tens of cm⁻¹, and can hide a weak instability. A mode can be low because its atoms are heavy, so these shares needn't show which atom is held most loosely.", "At 600 K its phonons are strongly damped. Heat then also shifts their frequencies, which is left out, and can change the value by a third or more.", "Its stability wasn't tested further by a spectrum from frozen waves.", "The remaining notes are on the crystal's structure and ground state.", "The magnetic order is undecided, since the lowest states are too close to rank with confidence. Only some starts reach its moments, and DFT often gives such a metal moments that the real one lacks, so this one's may not be real.", "In its magnetic order, a distortion shifts atoms by up to 0.01 Å, which is averaged out in the structure that is given."]}, "run_times": {"this_property": ["Drawing of randomly displaced supercells: 1 s on 4 vCPUs (AMD EPYC).", "r²SCAN+rVV10 single point, 54 runs (spin-polarised): from 2.4 min (60 atoms, 18 k-points) to 24 min (80 atoms, 12 k-points) on 16 vCPUs, summing to 8.0 h.", "phono3py and FourPhonon, phonon Boltzmann transport with three-phonon scattering and randomly sampled four-phonon processes, after a fit of force constants to given forces (20 atoms, 343 three-phonon q-points): 73 s on 16 vCPUs (Intel Xeon).", "Together these used 128 vCPU-hours."]}}